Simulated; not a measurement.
{"formula": "Rb2HgGeO4", "space_group": "I-4", "property": "electric field gradients and quadrupole couplings", "method": {"name": "r²SCAN", "program": "dft", "known_error": "These runs use's own PAW data, which differ from the ground state's."}, "notes": ["The gradients are for atoms at rest. Vzz is the tensor's principal value of largest size. A coupling is the size of eQVzz/h, for the isotope's tabulated quadrupole moment Q (Stone, IAEA, INDC(NDS)-0833, 2021). A site's number counts its element's sites in the structure's order.", "Spin–orbit coupling is left out, which can move the gradients at and beside Hg. In our tests it moved some heavy elements' by next to nothing, and Bi's in Bi₂Se₃ by over half.", "We haven't compared a gradient at Hg with measurement, so the known error doesn't cover it.", "The remaining notes are on the crystal's structure and ground state.", "The gap in r²SCAN is typically 20 to 30% too narrow, by our tests."], "values": {"sites": {"Rb1": {"Vzz_1e21_V_per_m2": 7.38, "asymmetry": 0.0, "isotope": "87Rb", "quadrupole_coupling_size_MHz": 23.8, "highest_NQR_line_MHz": 11.9}, "Rb2": {"Vzz_1e21_V_per_m2": -1.96, "asymmetry": 0.0, "isotope": "87Rb", "quadrupole_coupling_size_MHz": 6.32, "highest_NQR_line_MHz": 3.16}, "Hg": {"Vzz_1e21_V_per_m2": 24.3, "asymmetry": 0.0, "Vzz_axis": "along c", "isotope": "201Hg", "quadrupole_coupling_size_MHz": 227, "highest_NQR_line_MHz": 114}, "Ge": {"Vzz_1e21_V_per_m2": 2.59, "asymmetry": 0.0, "isotope": "73Ge", "quadrupole_coupling_size_MHz": 12.3, "highest_NQR_line_MHz": 2.04}, "O": {"Vzz_1e21_V_per_m2": 9.8, "asymmetry": 0.42, "isotope": "17O", "quadrupole_coupling_size_MHz": 6.07, "highest_NQR_line_MHz": 1.76}}}, "structure": {"cell": {"a": 6.197, "c": 7.517}, "sites": [["Rb", "2a", 0, 0, 0], ["Rb", "2c", 0, 0.5, 0.25], ["Hg", "2b", 0, 0, 0.5], ["Ge", "2d", 0, 0.5, 0.75], ["O", "8g", 0.1348, 0.3006, 0.6236]], "relaxed_in": "r²SCAN", "starting_structure": "a calculated one from the Alexandria database"}, "ground_state": {"method": "r²SCAN", "program": "dft", "energy_above_hull_meV_per_atom": 24, "magnetic_order": "none"}, "run_times": {"this_property": ["r²SCAN single point with electric field gradients (8 atoms, 288 k-points): 26 s on 4 vCPUs (Intel Xeon)."]}}